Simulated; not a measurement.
{"formula": "C15H17F2NO", "space_group": "P-1", "property": "band gap", "method": {"name": "HSE06, without phonons or spin–orbit coupling, but for the values that name the coupling", "program": "dft", "known_error": "In our tests on crystals of molecules or rare-gas atoms, HSE06's gap was 2 to 4.6 eV narrower than our G₀W₀'s and 3.8 narrower than one measured band gap, though 0.3 above one edge of absorption."}, "notes": ["Coordinates of k are in the reciprocal axes of the conventional cell."], "structure": {"cell": {"a": 5.501, "b": 10.303, "c": 11.332, "alpha": 75.88, "beta": 91.13, "gamma": 78.47}, "sites": [["C", "2i", -0.0073, 0.2553, 0.0359], ["C", "2i", 0.0146, 0.7707, 0.7466], ["C", "2i", 0.1066, 0.7924, 0.8539], ["C", "2i", 0.1799, 0.2977, 0.2495], ["C", "2i", 0.1871, 0.3249, 0.0311], ["C", "2i", 0.2718, 0.4572, 0.631], ["C", "2i", 0.2799, 0.3446, 0.1392], ["C", "2i", 0.3004, 0.1543, 0.5965], ["C", "2i", 0.301, 0.3762, 0.9132], ["C", "2i", 0.3642, 0.6006, 0.2934], ["C", "2i", 0.4164, 0.3231, 0.7167], ["C", "2i", 0.4134, 0.9147, 0.2036], ["C", "2i", 0.4697, 0.1891, 0.6807], ["C", "2i", 0.4507, 0.1419, 0.896], ["C", "2i", 0.4551, 0.8252, 0.4456], ["H", "2i", 0.0758, 0.7635, 0.0475], ["H", "2i", 0.0929, 0.8075, 0.661], ["H", "2i", 0.098, 0.5042, 0.6628], ["H", "2i", 0.1903, 0.4762, 0.8634], ["H", "2i", 0.2563, 0.8472, 0.8509], ["H", "2i", 0.257, 0.3139, 0.332], ["H", "2i", 0.2444, 0.4534, 0.5363], ["H", "2i", 0.2242, 0.6346, 0.3528], ["H", "2i", 0.2145, 0.915, 0.1957], ["H", "2i", 0.2723, 0.5938, 0.2094], ["H", "2i", 0.3165, 0.9152, 0.4485], ["H", "2i", 0.3175, 0.0815, 0.9369], ["H", "2i", 0.4183, 0.8582, 0.0298], ["H", "2i", 0.4358, 0.3947, 0.1383], ["H", "2i", 0.4504, 0.7319, 0.5145], ["H", "2i", 0.486, 0.3923, 0.9375], ["H", "2i", 0.4296, 0.019, 0.2016], ["O", "2i", 0.4704, 0.5275, 0.6452], ["N", "2i", 0.3168, 0.2821, 0.8353], ["F", "2i", 0.0899, 0.2458, 0.5431], ["F", "2i", 0.2475, 0.0276, 0.6227]], "relaxed_in": "r²SCAN+rVV10", "starting_structure": "a measured one from the Crystallography Open Database"}, "values": {"band_gap_eV": 4.62, "gap_type": "indirect", "valence_top_at": "zone-boundary point k = (0, 0.5, 0.5)", "conduction_bottom_at": "zone-boundary point k = (0.5, 0, −0.5)", "least_direct_gap_eV": 4.81, "least_direct_gap_at": "zone-boundary point k = (0.5, 0.5, 0.5)", "band_gap_with_spin_orbit_eV": 4.62}, "ground_state": {"method": "r²SCAN+rVV10", "program": "dft", "energy_above_hull_meV_per_atom": 278, "band_gap_eV": 3.57, "magnetic_order": "none"}, "notes_on_the_results": {"notes": ["Spin–orbit coupling doesn't change the gap in r²SCAN on this structure, and so is taken not to change HSE06's.", "The remaining notes are on the crystal's structure and ground state.", "Its volume ends 8% smaller than in the measured structure from which it began. The calculation leaves out thermal and zero-point expansion."]}, "run_times": {"this_property": ["HSE06 single point with band energies (72 atoms, 12 k-points, bands at 4 k-points): 31 s on 32 vCPUs (Intel Xeon).", "r²SCAN single point, 2 runs (72 atoms): 8 s (16 k-points) and 25 s (84 k-points) on 16 vCPUs (Intel Xeon).", "r²SCAN single point with band energies, 2 runs (72 atoms, 16 k-points): 18 s (bands at 36 k-points) and 26 s (bands at 82 k-points) on 16 vCPUs (Intel Xeon).", "r²SCAN+SOC single point with band energies (72 atoms, 16 k-points, with a search for the band edges over many further k-points): 26 s on 16 vCPUs (Intel Xeon).", "Together these used 44 vCPU-minutes.", "Of these, the runs added for a study of the band edges with spin–orbit coupling (methods run: r²SCAN, r²SCAN+SOC) used 27 vCPU-minutes.", "A calculation may also rest on runs that weren't added for it."]}}